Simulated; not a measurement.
{"material": "amorphous Ge₃₇Ti₂₈Al₂₄Si₁₁ oxide", "family": "optical oxide films and glasses", "design": {"base": "Ge", "second": "Ti", "second_percent": 28, "third": "Si", "third_percent": 11, "fourth": "Al", "fourth_percent": 24}, "nominal_atomic_percent": {"Al": 8.33, "Ge": 12.85, "O": 65.28, "Si": 3.82, "Ti": 9.72}, "method": "The learned potential PET-MAD-S 1.6 cooled 6 melts of about 101 atoms (starting temperature 3300 to 3800 K) at 73 to 83 K/ps, with its pressure corrected to DFT's, to 45% of their starting temperature, and then to 300 K in a few ps. r²SCAN+rVV10 then relaxed each glass's atoms and volume at 0 K. Springs kept the hot anions from pairing. So fast a quench leaves more disorder than a real glass has, and the composition may really crystallise or unmix. VASP then calculated the cells in r²SCAN+rVV10 at one k-point, without spin. A cell counts as relaxed if no force is over 0.15 eV/Å. A learned potential proposes how the ions follow a strain or a field, and directions in which it slides are pinned. That can leave one cell's modulus a fifth too high. The moduli are Voigt's averages, an upper bound. Neighbours are counted within 1.32 times the cation's usual distance to its three nearest anions, and their means are over the cations. The mean bond length averages each kind of bond's median. The formation energy is from the elements' crystals and molecules, whose runs had their own cutoff and k-meshes, with no correction. The electrons' responses are plain r²SCAN's. The spectrum is of independent electrons on a finer mesh, with the empty bands raised by HSE06's shift. Tauc's line is fitted where α is 30,000 to 200,000 per cm, and no gap is given where it ends well below the cells' lowest transitions. The index is at 633 nm, from ε∞ in a finite field, with that spectrum's dispersion.", "check_against_measurements": {"summary": "Against measurements on dense films and bulk glasses of oxides and oxynitrides, this method's mean error, and its root-mean-square error in a change, were: density 1% low and 5% (45 cases); Young's modulus 18% low and 21% (29 cases); index 1% high and 3% (34 cases); dielectric constant κ 3% low and 37% (76 cases); Tauc gap 13% low and 23% (31 cases, and 1 with no value). Over amorphous materials of all sorts, they were 1% high and 2% for 50 bond lengths, and 1% high and 13% for 53 coordination numbers. No formation energy or thermal conductivity was compared.", "properties": {"density": {"bar": "met", "least_change_taken_as_resolved": "12%"}, "Young's modulus": {"bar": "missed, with an error in a change of 21% (23% among films), against a bar of 11% and 64% for predicting no change", "least_change_taken_as_resolved": "26%"}, "refractive index": {"bar": "missed, with an error in a change of 4.1% among films, against a bar of 3.5% and 19% for predicting no change", "least_change_taken_as_resolved": "7%"}, "dielectric constant κ": {"bar": "missed, with an error in a change of 37% (45% among films), against a bar of 15% and 90% for predicting no change", "least_change_taken_as_resolved": "57%"}, "Tauc gap": {"bar": "missed, with an error in a change of 23%, against a bar of 9% and 39% for predicting no change", "least_change_taken_as_resolved": "26%"}, "mean bond length": {"bar": "missed, with an error in a change of 2.7% among films, against a bar of 2% and 22% for predicting no change", "least_change_taken_as_resolved": "4%"}, "mean coordination number": {"bar": "missed, with an error in a change of 13% (15% among films), against a bar of 10% and 69% for predicting no change", "least_change_taken_as_resolved": "17%"}}}, "density_g_per_cm3": {"mean": 3.64, "standard_error": 0.039, "cells": 6}, "youngs_modulus_gpa": {"mean": 87.046, "standard_error": 4.811, "cells": 6}, "refractive_index": {"mean": 1.846, "standard_error": 0.017, "cells": 4}, "static_dielectric_constant": {"mean": 9.85, "standard_error": 0.511, "cells": 4}, "tauc_gap_ev": {"mean": 4.479, "standard_error": 0.03, "cells": 4}, "mean_coordination": {"mean": 4.61, "standard_error": 0.065, "cells": 6}, "mean_bond_length_angstrom": {"mean": 1.809, "standard_error": 0.008, "cells": 6}, "formation_energy_ev_per_atom": {"mean": -2.608, "standard_error": 0.012, "cells": 6}, "reuss_lower_bound_on_youngs_modulus_gpa": 79.3, "neighbours": {"Al": {"O": {"number": 4.6, "median_distance_angstrom": 1.804}}, "Ge": {"O": {"number": 4.333, "median_distance_angstrom": 1.768}}, "O": {"Al": {"number": 0.582, "median_distance_angstrom": 1.804}, "Ge": {"number": 0.856, "median_distance_angstrom": 1.768}, "Si": {"number": 0.233, "median_distance_angstrom": 1.624}, "Ti": {"number": 0.78, "median_distance_angstrom": 1.914}}, "Si": {"O": {"number": 4.0, "median_distance_angstrom": 1.624}}, "Ti": {"O": {"number": 5.22, "median_distance_angstrom": 1.914}}}, "spectrum": {"note": "Near and below the gap it includes the defect states that so fast a quench leaves.", "photon_energy_ev": [3.5, 4.0, 4.5, 5.0, 5.5, 6.0, 6.5, 7.0, 7.5], "epsilon_2": [0.0, 0.0, 0.029, 0.378, 1.253, 2.245, 2.487, 2.593, 2.716]}, "notes_on_the_results": {"remarks": ["HSE06's highest filled and lowest empty levels at Γ, which may be a defect's, lie 4.08, 4.39, 4.29, 4.54 eV apart in the cells. It puts the six levels on each side of the gap 1.29 eV further apart, on average, than r²SCAN does.", "Tauc's line is fitted to the cells' mean r²SCAN spectrum of independent electrons, raised by that much, where α is 30,000 to 200,000 cm⁻¹. α first reaches 10,000 cm⁻¹ at 4.75 eV and 100,000 cm⁻¹ at 5.35 eV.", "The cells' own indices are 1.868, 1.861, 1.795, 1.862, and those cells' mean density is 3.653 g/cm³."]}, "run_times": ["melt and quench on the learned potential PET-MAD-S 1.6 (with VASP's single points, to correct its pressure), 6 runs (98 to 103 atoms): 4,413 to 7,208 s each on 4 vCPUs (AMD EPYC, Intel Xeon).", "r²SCAN+rVV10 relaxation in VASP, 6 runs (98 to 103 atoms): 568 to 3,091 s each on 16 vCPUs (AMD EPYC, Intel Xeon).", "r²SCAN response to a field in VASP, 4 runs (98 to 103 atoms): 1,220 to 2,382 s each on 16 vCPUs (AMD EPYC, Intel Xeon).", "r²SCAN+rVV10 force constants in VASP, 4 runs (98 to 103 atoms): 958 to 1,509 s each on 16 vCPUs (AMD EPYC, Intel Xeon).", "r²SCAN+rVV10 elastic constants in VASP, 6 runs (98 to 103 atoms): 1,723 to 3,247 s each on 16 vCPUs (AMD EPYC, Intel Xeon).", "HSE06 levels in VASP, 4 runs (98 to 103 atoms): 237 to 307 s each on 16 vCPUs (AMD EPYC).", "r²SCAN optical spectrum in VASP, 4 runs (98 to 103 atoms): 677 to 1,029 s each on 16 vCPUs (AMD EPYC, Intel Xeon).", "r²SCAN response to a field in VASP (again, by damped steps, as the Born charges had missed their sum rule) (103 atoms): 2,411 s on 16 vCPUs (AMD EPYC)."]}